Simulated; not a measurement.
{"formula": "MgHfWO6", "space_group": "P4_2nm", "property": "Seebeck coefficient against doping and temperature", "of": {"carriers": "electrons"}, "method": {"name": "Boltzmann equation at a constant relaxation time, on HSE06's bands with spin–orbit coupling, as our own script fitted them to its levels and r²SCAN's", "program": "The DFT code and BoltzTraP2 26.3.1", "known_error": "In our only tests with gaps over 1 eV in r²SCAN, on three oxides and TiCoSb, whose gaps reach 2.2 eV, it fell short of all 14 measured coefficients, typically by a third. Our checks add no k-points between the lines that a note describes, so a value can occasionally be off by several times what they show, above all where many bands cross near an edge, as in a supercell."}, "notes": ["Each mass is that of one parabolic band with as many electrons and the same conductivity or Seebeck coefficient.", "The values without an axis are for grains of all orientations side by side.", "While one sign of carrier conducts, the coefficient depends on how the relaxation time changes with energy, and not on its length. The second set of values has scattering in proportion to the density of states, which in doped crystals missed measurements by more, nearly always falling short, and sometimes had the wrong sign.", "The highest power factor is sought among the dopings of 10¹⁷ to 10²¹ per cm³ that give the coefficient the carriers' own sign, and leave the Fermi level within 0.5 eV of the gap.", "Doping only moves the Fermi level in the static crystal's bands, which is crude at 10²¹ per cm³. Phonon drag and polarons are left out, and whether the crystal can be so doped or so heated isn't calculated.", "The remaining notes are on the crystal's structure and ground state.", "The gap in r²SCAN is typically 20 to 30% too narrow, by our tests."], "structure": {"cell": {"a": 4.739, "c": 9.233}, "sites": [["Mg", "2a", 0, 0, 0], ["Hf", "2a", 0, 0, 0.3316], ["W", "2a", 0, 0, 0.6671], ["O", "4c", 0.1904, 0.1904, 0.5132], ["O", "4c", 0.1922, 0.1922, 0.8213], ["O", "4c", 0.2121, 0.2121, 0.17]], "relaxed_in": "r²SCAN", "starting_structure": "a calculated one from the Alexandria database"}, "values": {"net_doping_per_cm3": [1e+18, 1e+19, 1e+20, 1e+21], "seebeck_coefficient_microvolt_per_K": {"300 K": [-666, -467, -271, -93], "600 K": [-740, -542, -344, -154], "900 K": [-781, -583, -385, -189]}, "seebeck_coefficient_with_scattering_by_density_of_states_microvolt_per_K": {"300 K": [-629, -431, -235, -46], "600 K": [-692, -494, -296, -100], "900 K": [-734, -536, -338, -140]}, "seebeck_coefficient_by_axis_microvolt_per_K": {"a": {"300 K": [-688, -489, -292, -108], "600 K": [-762, -564, -366, -175], "900 K": [-802, -604, -406, -210]}, "c": {"300 K": [-654, -456, -260, -83], "600 K": [-725, -526, -329, -136], "900 K": [-763, -565, -367, -170]}}, "conductivity_over_relaxation_time_1e18_per_ohm_m_s": {"300 K": [0.012, 0.12, 1.2, 11], "600 K": [0.009, 0.09, 0.89, 7.7], "900 K": [0.0064, 0.064, 0.63, 5.6]}, "conductivity_over_relaxation_time_by_axis_1e18_per_ohm_m_s": {"a": {"300 K": [0.0061, 0.061, 0.62, 6.6], "600 K": [0.0056, 0.056, 0.56, 5.2], "900 K": [0.0044, 0.044, 0.44, 4.1]}, "c": {"300 K": [0.023, 0.23, 2.2, 18], "600 K": [0.016, 0.16, 1.6, 13], "900 K": [0.01, 0.1, 1.0, 8.7]}}, "fermi_level_above_the_conduction_band_bottom_eV": {"300 K": [-0.14, -0.08, -0.02, 0.08], "600 K": [-0.34, -0.22, -0.1, 0.04], "900 K": [-0.56, -0.38, -0.2, -0.01]}, "conductivity_mass_in_electron_masses": {"300 K": [2.4, 2.4, 2.4, 2.7], "600 K": [3.1, 3.1, 3.2, 3.7], "900 K": [4.4, 4.4, 4.5, 5.0]}, "seebeck_mass_in_electron_masses": {"300 K": [3.8, 3.8, 3.7, 3.3], "600 K": [3.4, 3.4, 3.4, 3.2], "900 K": [3.1, 3.1, 3.1, 2.9]}, "highest_power_factor_over_relaxation_time_1e10_W_per_m_K2_s": {"300 K": 11, "600 K": 19, "900 K": 20}, "doping_at_that_power_factor_per_cm3": {"300 K": 4e+20, "600 K": 7e+20, "900 K": 1e+21}, "seebeck_coefficient_at_that_power_factor_microvolt_per_K": {"300 K": -159, "600 K": -181, "900 K": -192}, "gap_of_these_bands_eV": 3.91}, "ground_state": {"method": "r²SCAN", "program": "dft", "energy_above_hull_meV_per_atom": 66, "magnetic_order": "none"}, "notes_on_the_results": {"notes": ["The bands are r²SCAN's, corrected by a fit to HSE06's own levels at 36 k-points. Near the edges the fit misses a point that is left out of it by about 2 meV, on average.", "The bands have a gap of 3.91 eV, against a gap of 2.90 eV in r²SCAN with spin–orbit coupling.", "Within 0.3 eV of their bottom, the conduction bands have minima at Γ (one valley), at a point near k = (0.35, 0.33, 0.5) (one valley, in one spin–orbit branch, 0.12 eV higher), at Γ (one valley, 0.17 eV higher), at A (one valley, in one spin–orbit branch, 0.20 eV higher) and further off at other points. Here k is in the reciprocal axes of the conventional cell. Valleys with a barrier of under 15 meV between them count as one. Where the coupling parts the spins, a valley that is named for a point may lie beside it. Where two bands cross, the interpolation can make the crossing look like a valley.", "The sums count the calculated bands' states within 1.2 eV of the band edges, with BoltzTraP2's limit on the Fermi function's argument (fd._FD_XMAX) set to 60. For the second set, our script finds the mean squared velocity at each energy in bins of 0.005 meV, on up to eight randomly shifted k-meshes.", "BoltzTraP2 interpolated the bands from 263 k-points that symmetry leaves distinct, and misses further points near the edges by about 1 meV. The crystal's lattice planes lie up to 9.2 Å apart, so each k-point near a band edge was put on a line of 12 across the zone, at right angles to those planes. As a check, the sums were repeated with lines of half as many, and with a Fourier series that is smoother from one line to the next, each time with other random shifts. That changes the given tables of Seebeck coefficients and conductivities by 1% or less, with a coefficient's size taken as at least 86 μV/K and at most 500."]}, "run_times": {"this_property": ["r²SCAN+SOC single point with band energies, 5 runs (18 atoms, 75 k-points): from 12 s (bands at 10 k-points) to 32 s (bands at 67 k-points) on 16 vCPUs, summing to 1.8 min.", "Gaussian-process model of a hybrid's correction to the bands, 3 runs: 1 to 2 s each on 4 vCPUs (AMD EPYC), summing to 5 s.", "HSE06+SOC single point with band energies, 3 runs (18 atoms, 18 k-points, light settings): from 94 s (bands at 9 k-points) to 3.9 min (bands at 12 k-points) on 16 vCPUs, summing to 7.3 min.", "r²SCAN+SOC single point with band energies, 3 runs (18 atoms, 75 k-points): from 54 s (bands at 61 k-points) to 55 s (bands at 60 k-points) on 16 vCPUs (Intel Xeon), summing to 2.7 min.", "BoltzTraP2, band interpolation and Boltzmann transport, 3 runs (18 atoms, 28 bands): from 56 s (153 irreducible k-points) to 65 s (263 irreducible k-points) on 4 vCPUs (AMD EPYC), summing to 3.0 min.", "BoltzTraP2, band interpolation and search for valleys (18 atoms, 28 bands, 87 irreducible k-points): 3 s on 4 vCPUs (AMD EPYC).", "Together these used 3.4 vCPU-hours."]}}